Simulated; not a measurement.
{"formula": "C12H8CoN8", "space_group": "P-1", "property": "effective masses", "method": {"name": "r²SCAN+rVV10 without spin–orbit coupling or phonons, as the bare bands' conductivity masses, averaged over each edge's carriers at 300 K", "program": "The DFT code and BoltzTraP2 26.3.1", "known_error": "We have no test on magnets or on bands as narrow as its electrons' and holes', whose masses depend strongly on the functional, and whose real carriers often hop as small polarons."}, "notes": ["A carrier's mass is the harmonic mean over directions.", "The distance to the next band is the least at one k-point, among the states within 0.1 eV of the edge.", "The moments are held in their order, which a real crystal may have lost at 300 K. Another order, even of nearly the same energy, can halve or double a heavy mass.", "Values are capped at 50 mₑ. A heavier mass is only rough, and the interpolation's noise can make it far too light.", "The remaining notes are on the crystal's structure and ground state.", "r²SCAN makes azides too stable beside N₂. So an azide can seem stable though the real one would release energy by giving off N₂.", "Without a U, the gap in r²SCAN+rVV10 of a compound with moments on an open d shell can be several times too narrow.", "r²SCAN+rVV10 can choose the wrong magnetic order, or give one to a crystal that really has none."], "caution": "Some of these results are doubtful; see the notes after them.", "structure": {"cell": {"a": 6.747, "b": 9.889, "c": 10.356, "alpha": 110.93, "beta": 102.63, "gamma": 104.68}, "sites": [["Co", "2i", 0.0885, 0.3822, 0.3946], ["C", "2i", -0.0072, 0.2959, 0.0636], ["C", "2i", 0.097, 0.8055, 0.0869], ["C", "2i", 0.1647, 0.8989, 0.8774], ["C", "2i", 0.1568, 0.866, 0.5201], ["C", "2i", 0.2029, 0.9426, 0.7654], ["C", "2i", 0.2202, 0.9588, 0.1317], ["C", "2i", 0.2581, 0.01, 0.0259], ["C", "2i", 0.2785, 0.017, 0.5474], ["C", "2i", 0.3275, 0.098, 0.8035], ["C", "2i", 0.3632, 0.1337, 0.6887], ["C", "2i", 0.383, 0.1666, 0.0614], ["C", "2i", 0.4141, 0.2093, 0.9539], ["N", "2i", 0.0387, 0.7492, 0.8339], ["N", "2i", 0.1179, 0.8293, 0.6257], ["N", "2i", 0.1548, 0.5125, 0.6176], ["N", "2i", 0.2, 0.4747, 0.7147], ["N", "2i", 0.2414, 0.4394, 0.8093], ["N", "2i", 0.3049, 0.5656, 0.3788], ["N", "2i", 0.3473, 0.2974, 0.4392], ["N", "2i", 0.4794, 0.6323, 0.4699], ["H", "2i", 0.0618, 0.7608, 0.1641], ["H", "2i", 0.0969, 0.416, 0.1028], ["H", "2i", 0.0892, 0.7727, 0.4098], ["H", "2i", 0.2878, 0.0426, 0.2466], ["H", "2i", 0.3026, 0.0412, 0.4569], ["H", "2i", 0.4502, 0.2508, 0.1762], ["H", "2i", 0.458, 0.2518, 0.7135], ["H", "2i", 0.5058, 0.3288, 0.9811]], "relaxed_in": "r²SCAN+rVV10", "starting_structure": "a measured one from the Crystallography Open Database"}, "values": {"electron_mass_mₑ": "over 50", "electron_masses_by_direction_mₑ": {"at 17° from c": 35, "at 20° from the normal to the ac plane": "over 50", "at 20° from a": "over 50"}, "electron_density_of_states_mass_mₑ": 14, "effective_density_of_conduction_states_at_300_K_per_cm3": 1.2e+21, "distance_to_the_next_conduction_band_of_its_spin_eV": 0.0, "hole_mass_mₑ": "over 50", "hole_masses_by_direction_mₑ": {"at 8° from b": "over 50", "at 10° from a": "over 50", "at 8° from the normal to the ab plane": "over 50"}, "hole_density_of_states_mass_mₑ": 12, "effective_density_of_valence_states_at_300_K_per_cm3": 1.1e+21, "distance_to_the_next_valence_band_of_its_spin_eV": 0.07}, "ground_state": {"method": "r²SCAN+rVV10", "program": "dft", "energy_above_hull_meV_per_atom": 274, "magnetic_order": "antiferromagnetic"}, "notes_on_the_results": {"notes": ["Electrons: 34.8 mₑ at 17° from c, 51 at 20° from the normal to the ac plane and 120 at 20° from a, with a harmonic mean of 53. Their density-of-states mass, with all bands and valleys, is 13.5 mₑ. At the edge's own wavevector, the next band of its spin lies 0.04 eV higher. Among the states within 0.1 eV of the edge, that vertical distance falls to zero.", "Holes: 63 mₑ at 8° from b, 290 at 10° from a and 730 at 8° from the normal to the ab plane, with a harmonic mean of 140. Their density-of-states mass, with all bands and valleys, is 12.3 mₑ. At the edge's own wavevector, the next band of its spin lies 0.10 eV lower. Among the states within 0.1 eV of the edge, that vertical distance falls to about 0.07 eV.", "The gap of these bands, 1.40 eV, is well under HSE06's, 2.82, but HSE06 can overstate the gaps of such compounds, so either may be the nearer.", "The magnetic cell is twice as large as the crystal's primitive cell. That folds the bands, so the next band can be the same one, brought from another wavevector.", "A check of the slopes at some points suggests that the interpolation makes the electrons about 10% too heavy.", "The remaining notes are on the crystal's structure and ground state.", "Its volume ends 6% smaller than in the measured structure from which it began. The calculation leaves out thermal and zero-point expansion."]}, "run_times": {"this_property": ["r²SCAN+rVV10 single point with band energies, 5 runs (116 atoms, 48 k-points, spin-polarised): from 2.5 min (bands at 1 k-point) to 12 min (bands at 320 k-points) on 16 vCPUs (AMD EPYC), summing to 34 min.", "BoltzTraP2, band interpolation and Boltzmann transport (116 atoms, 26 bands, 52 irreducible k-points): 4 s on 4 vCPUs (AMD EPYC).", "Together these used 9.1 vCPU-hours."]}}